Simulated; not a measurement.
{"property": "adsorption energy", "adsorbate": "CF4", "adsorbate_name": "carbon tetrafluoride", "adsorbate_formula": "CF4", "surface": "TiN(111), with a full layer of NH in the places of the next N", "series": ["Adsorption of the fluoromethanes on TiN(111), with a full layer of NH in the places of the next N, changing the number of F", "Adsorption of the fluorocarbons on TiN(111), with a full layer of NH in the places of the next N, changing the carbon frame", "Adsorption of CFx on TiN(111), with a full layer of NH in the places of the next N, changing the number of F", "Adsorption of compounds of C on TiN(111), with a full layer of NH in the places of the next N, changing the ligands", "Adsorption of the compounds MF4 on TiN(111), with a full layer of NH in the places of the next N, changing the central atom M", "Adsorption of CF4 on NHx-ended nitrides, changing the nitride", "Adsorption of CF4 on TiN(111), changing how the surface is ended"], "definition": "The energy of the slab with one adsorbate, less those of the relaxed clean slab and the free adsorbate, so that a negative one means binding. It has no zero-point, thermal or spin–orbit term.", "method": "Plane-wave PAW DFT, with a dipole correction and Gaussian smearing of 0.2 eV, extrapolated to none. r²SCAN+rVV10 relaxed the slabs at a cutoff of 570 eV with a shifted 2×2 mesh, and their energies are single points with a shifted 3×3 mesh. rev-vdW-DF2 and vdW-DF2 each relaxed the lowest structure and its references again, with no search of its own (so a looser form may be lower in it) and with the slab scaled to its own lattice, at 510 eV (570 for vdW-DF2). The free adsorbate is in a box, at Γ with 0.01 eV of smearing. The DFT code's cutoffs are the middle of a smooth edge, and its single points have its search for lower electronic states. The slab's runs have no spin.", "slab": "The slab was cut from the bulk crystal, with 7 atomic layers, of which 4 are Ti. The lowest 3 are held at the bulk's places. A held layer of O covers its back. Its cell has 48 Ti, 48 N, 12 H and 12 O, and one adsorbate on one side, which is 1.08 per nm².", "search": "The learned potential PET-MAD with D3 and another learned potential proposed poses from 208 starts and 48 further moves. DFT took a few steps in 10 trials, and went on to relax 4. The search was for the whole molecule, and didn't look for its reactions, whose products may lie much lower. Starts were put in contact, so a barrier may lie between the gas and a structure here.", "known_errors": "This sort of face wasn't checked against measurements. On others r²SCAN+rVV10 mostly bound small adsorbates too strongly, with mean errors of 23% for atoms, radicals and CO on bare metals, 31% for other molecules there and 41% on bare conducting compounds. Against the RPA on its own structures, on Cu, Ru, Mo and TiN, r²SCAN+rVV10 bound molecules more strongly by 0.42 eV on average (44%, in 38 cases), and atoms and radicals by 0.45 eV (12%, in 17). rev-vdW-DF2 did so by 21% and 13%. In 70 random cases, two searches that were at least as thorough as this one differed by over 0.05 eV in five (by up to 1.2 eV, or about 50%), and in a sixth only one of them found a minimum with the molecule whole. So a lower structure is missed in a few per cent or more. In 25 cases, 1.3 to 2 times the area moved the energy by 0.02 eV on average (1%), and 0.19 at most. On ten metallic faces two more held layers moved CO's and O's energies by 0.06 eV on average (2%), and by 0.13 at most.", "notes": ["The full, ordered layer is an idealised ending."], "adsorption_energy_eV": {"r²SCAN+rVV10": -0.2, "rev-vdW-DF2": -0.15, "vdW-DF2": -0.19}, "agreement": "The 3 functionals agree on the sign. They span 0.05 eV, or 25% of r²SCAN+rVV10's value.", "in_r²SCAN+rVV10": {"geometry": {"about": "A bond here is a distance within 0.4 Å of the sum of two covalent radii, or 0.3 Å with H.", "binding": "No atom of it is within bonding distance of the surface, and it has no ordinary hydrogen bond.", "pair_that_comes_nearest_to_a_bond_ang": {"adsorbate F to surface H": 2.59}, "height_of_its_lowest_F_over_the_outermost_N_ang": 3.07, "its_most_changed_bonds_free_and_adsorbed_ang": {"C–F": [[1.324, 1.324], [1.324, 1.324], [1.324, 1.324], [1.324, 1.324]]}, "largest_move_in_the_slab_but_for_H_ang": {"Ti": 0.01}, "shortest_distance_to_its_periodic_images_ang": 8.54}, "parts_of_the_energy_eV": {"straining_the_slab": 0.0, "straining_the_adsorbate": 0.0, "joining_the_two_in_those_shapes": -0.2}, "rVV10's_term_within_the_whole_eV": -0.16, "bader_charges_e": {"net_on_the_adsorbate's_atoms": -0.02}, "dipole_of_the_free_adsorbate_debye": 0.0, "work_function_clean_and_covered_eV": [2.49, 2.47], "vibrations": {"about": "Harmonic and unscaled. The slab is fixed. Modes against the surface are rough, and those under 100 cm⁻¹ aren't listed.", "free_per_cm": [1242, 1238, 1238, 901, 623, 623, 623, 429, 429], "adsorbed_per_cm": [1240, 1228, 1228, 900, 622, 622, 621, 429, 429], "change_of_zero_point_energy_on_adsorption_eV": 0.01}, "structure": {"about": "In Å, from the slab's nearest atom, with z along the outward normal.", "cell_ang": [[10.347, 0.0, 0.0], [-5.174, 8.961, 0.0], [0.0, 0.0, 27.0]], "adsorbate": ["C -0.88 -1.52 2.50", "F -0.89 -1.52 3.83", "F -1.51 -2.60 2.06", "F -1.51 -0.44 2.06", "F 0.37 -1.52 2.07"], "nearest_atoms_of_the_slab": ["H 0.00 0.00 0.00", "H -2.65 -1.53 0.00", "H 0.00 -3.05 0.00", "H -2.61 1.46 0.01", "H 2.57 -1.53 0.01", "H -2.61 -4.51 0.01", "N -2.60 -1.52 -1.01", "N -0.01 -3.01 -1.01", "N -0.01 -0.02 -1.01", "N -2.60 1.47 -1.01", "N -2.60 -4.50 -1.01", "N 2.57 -1.52 -1.01"]}}, "as_the_other_functionals_relaxed_it": {"rev-vdW-DF2": {"lattice_longer_by_percent": 0.1, "distance_from_its_F_to_H_ang": 2.72}, "vdW-DF2": {"lattice_longer_by_percent": 2.5, "distance_from_its_F_to_H_ang": 2.69}}, "orbital_levels_from_the_vacuum_eV": {"about": "An empty level within 1.2 eV of the vacuum is left out.", "r²SCAN+rVV10": {"free_adsorbate": {"highest_filled": -10.92}}}, "runs_below": "They are those on the slab with its adsorbate, and any that ran out of memory. The references' had like inputs, and are left out with their warnings. The first steps were stopped after six on purpose, which the DFT code can call a failure.", "run_times": ["relaxations with a learned potential, and not DFT (125 atoms): 11 s on one shared H100.", "search for poses with the learned potential PET-MAD-S 1.6.0 and D3 (125 atoms): 1,430 s on 16 vCPUs (AMD EPYC).", "r²SCAN+rVV10 first steps from several poses in the DFT code, 3 runs (125 atoms): 537 to 795 s each on 8 vCPUs (AMD EPYC).", "r²SCAN+rVV10 relaxation, 2 runs (125 atoms): 159 to 343 s each on 8 vCPUs (AMD EPYC).", "r²SCAN+rVV10 forces at displaced structures, for vibrations, in the DFT code (125 atoms): 2,251 s on 8 vCPUs (AMD EPYC).", "run in the DFT code that needed more memory: 515 s on 8 vCPUs (AMD EPYC).", "r²SCAN+rVV10 single point (125 atoms): 410 s on 16 vCPUs (AMD EPYC).", "r²SCAN+rVV10 single point (125 atoms): 620 s on 8 vCPUs (AMD EPYC).", "rev-vdW-DF2 relaxation (125 atoms): 289 s on 8 vCPUs (AMD EPYC).", "rev-vdW-DF2 single point (125 atoms): 172 s on 8 vCPUs (AMD EPYC).", "vdW-DF2 relaxation (125 atoms): 283 s on 8 vCPUs (AMD EPYC).", "vdW-DF2 single point (125 atoms): 155 s on 8 vCPUs (AMD EPYC)."]}